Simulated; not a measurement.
{"formula": "Sr4(CN2)N2", "space_group": "Pnma", "property": "large polarons", "method": {"name": "r²SCAN, by Fröhlich's model and Feynman's solution of it, from the band masses, the Born charges and the vibrations at Γ", "program": "dft", "known_error": "In our tests on six simple semiconductors and halides, the electrons' coupling lay within 20% of the value that follows from measurements in five (listed by Devreese, arXiv:cond-mat/0004497) and was half of it in CuCl (whose measured phonon we took from memory), and holes, edges of d or f bands and compounds of Pb, Bi or Po weren't tested."}, "notes": ["Masses are in electron masses, at the polar phonons' energy from each band edge, and α is the Fröhlich coupling. The model leaves out short-range forces, which can trap a carrier whatever its α.", "Here k is in the reciprocal vectors of the cell that is given.", "The remaining notes are on the crystal's structure and ground state.", "The gap in r²SCAN is typically 20 to 30% too narrow, by our tests."], "values": {"electron_frohlich_coupling": 2.05, "electron_polaron_binding_meV": 83, "electron_polaron_mass_m_e": 0.7, "hole_frohlich_coupling": 7.67, "hole_polaron_binding_meV": null, "hole_polaron_mass_m_e": null, "mean_longitudinal_polar_phonon_meV": 39}, "structure": {"cell": {"a": 12.27, "b": 3.815, "c": 14.417}, "sites": [["Sr", "4c", 0.0946, 0.25, 0.185], ["Sr", "4c", 0.1591, 0.25, 0.7607], ["Sr", "4c", 0.3752, 0.25, 0.4674], ["Sr", "4c", 0.3866, 0.25, 0.9028], ["C", "4c", 0.3515, 0.25, 0.097], ["N", "4c", 0.013, 0.25, 0.8795], ["N", "4c", 0.2204, 0.25, 0.3302], ["N", "4c", 0.2598, 0.25, 0.0622], ["N", "4c", 0.4448, 0.25, 0.1298]], "relaxed_in": "r²SCAN", "starting_structure": "a measured one from the Crystallography Open Database"}, "ground_state": {"method": "r²SCAN", "program": "dft", "energy_above_hull_meV_per_atom": 0, "magnetic_order": "none"}, "notes_on_the_results": {"notes": ["ε∞ is 4.84 and ε₀ is 18.6, and 1/ε∞ − 1/ε₀, as a mean over directions, is 0.153. The longitudinal polar modes that screen most lie between 17 and 58 meV. One mean stands for them only roughly.", "Electrons, at Γ: the conductivity mass is 0.47, and α uses ⟨√m⟩² = 0.46. Summed over the polar modes, α is 2.05, and with a mean phonon of 39 meV the length √(ħ/2mω) is 14.5 Å. The polaron is bound by 82.8 meV, and its mass is 0.70.", "Holes, at the zone-boundary point k = (0, 0.5, 0.5): the conductivity mass is 4.7, and α uses ⟨√m⟩² = 6.0, over 2 bands. Summed over the polar modes, α is 7.67, and with a mean phonon of 38 meV the length √(ħ/2mω) is 4.1 Å. The polaron is bound by 350 meV, and its mass is 220. With the band's anisotropy, the coupling adds to the polaron's mass, to first order, as α = 11.11 would in a round band. The bands' mixing, which is left out, would make the polaron heavier. By direction and band, the masses run from about 1.6 to 35 or more, so one mass stands for them only roughly. The polaron's binding and mass count as no value, since so strongly coupled a carrier may well trap itself and hop, which a large polaron's model doesn't describe. Another valley at a point near k = (0.18, 0, 0), 0.12 eV further from the gap, is left out.", "Each band within 0.12 eV of an edge is calculated out to 0.4 Å⁻¹ from it, and interpolated smoothly between the calculated directions. The conductivity mass is from the carriers' mean squared speed in those bands, by Boltzmann's weights. Their kT is set to two fifths of the phonons' energy, so that a parabolic band's current would be carried at that energy.", "For the coupling and the range of masses, a band is taken as a parabola in each direction, which understates α and the polaron's mass where it flattens further out. Where it doesn't reach the phonons' energy, the parabola is fitted where it comes nearest to that, and is rough. In the coupling, a split-off band counts by its Boltzmann factor at 300 K, or is left out if it's over 0.04 eV away and flat in some direction. A polaron's mass is the conductivity mass times the factor that Feynman's whole solution gives for the ellipsoid that best fits its band."]}, "run_times": {"this_property": ["r²SCAN DFPT Γ-point phonons, permittivity and Born charges with their ground state (36 atoms, 24 k-points, further k-points of its own for the field's response): 3.0 min on 16 vCPUs (AMD EPYC).", "r²SCAN DFPT Γ-point phonons with their ground state (36 atoms, 108 k-points): 5.3 min on 16 vCPUs (AMD EPYC).", "r²SCAN single point with band energies, 4 runs (36 atoms, 12 k-points): from 13 s (bands at 10 k-points) to 25 s (bands at 56 k-points) on 16 vCPUs (AMD EPYC), summing to 76 s.", "Together these used 2.5 vCPU-hours."]}}